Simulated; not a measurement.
{"series": "Cr on B's site in BP, at each charge, as a scatterer of heat", "what_changes": "the charge", "about": "These values are gathered from the members' own records, and the series may have further members that aren't given here. A pair of members is compared in the methods that have both. The methods disagree on it if two put it in opposite orders, each by more than any stated margin, and it's otherwise too close to tell if one is within that margin. Signs are counted likewise. A percentage is null where the mean size is within the margin. Agreement between methods doesn't show that they're right.", "quantities": [{"quantity": "the thermal resistivity that 1e20 defects per cm³ add at 300 K, in m K/kW", "methods_and_checks": ["Each value is from VASP's force constants in that method, our T-matrix for one defect, and phono3py's Boltzmann equation, with our own sum over the three lowest branches. HSE06 and PBEsol take part of their force constants from r²SCAN, so the three aren't independent. Scattering by free carriers is left out, and for dopants that give them the measured added resistivity is typically four times r²SCAN's. For other impurities r²SCAN's is typically off by a factor of 1.6, either way. Both missed our pass mark of 1.5. Defects nearly always lower the conductivity, so the tally of signs says little here."], "members": [{"member": "a charge of +1", "r²SCAN": 4.9, "HSE06": 4.82, "PBEsol": 5.06}, {"member": "a charge of 0", "note": "It's rough in r²SCAN and PBEsol, for a reason that its own record gives.", "r²SCAN": 8.29, "PBEsol": 8.58}, {"member": "a charge of −1", "r²SCAN": 4.09, "HSE06": 4.02, "PBEsol": 4.28}], "agreement": {"all methods": {"on_each_member's_sign": {"agree": 3, "disagree": 0}, "on_each_pair's_order": {"agree": 3, "disagree": 0}}, "PBEsol against r²SCAN": {"on_each_member's_sign": {"agree": 3, "disagree": 0}, "on_each_pair's_order": {"agree": 3, "disagree": 0}, "mean_difference": 0.213, "mean_absolute_difference_as_percent_of_the_mean_size": 3.7, "mean_absolute_difference_in_changes_between_members_as_percent_of_their_mean_size": 3.1}, "HSE06 against r²SCAN": {"on_each_member's_sign": {"agree": 2, "disagree": 0}, "on_each_pair's_order": {"agree": 1, "disagree": 0}, "mean_difference": -0.075, "mean_absolute_difference_as_percent_of_the_mean_size": 1.7, "mean_absolute_difference_in_changes_between_members_as_percent_of_their_mean_size": 1.2}}}, {"quantity": "the fall in the conductivity, as a mean over directions, at 300 K with 1e20 defects per cm³, in per cent", "methods_and_checks": ["Each value is from VASP's force constants in that method, our T-matrix for one defect, and phono3py's Boltzmann equation, with our own sum over the three lowest branches. HSE06 and PBEsol take part of their force constants from r²SCAN, so the three aren't independent. Scattering by free carriers is left out, and for dopants that give them the measured added resistivity is typically four times r²SCAN's. For other impurities r²SCAN's is typically off by a factor of 1.6, either way. Both missed our pass mark of 1.5. Defects nearly always lower the conductivity, so the tally of signs says little here."], "members": [{"member": "a charge of +1", "r²SCAN": 68.9, "HSE06": 71.2, "PBEsol": 70.6}, {"member": "a charge of 0", "note": "It's rough in r²SCAN and PBEsol, for a reason that its own record gives.", "r²SCAN": 78.9, "PBEsol": 80.3}, {"member": "a charge of −1", "r²SCAN": 64.9, "HSE06": 67.4, "PBEsol": 67.0}], "agreement": {"margin": 1.0, "all methods": {"on_each_member's_sign": {"agree": 3, "disagree": 0}, "on_each_pair's_order": {"agree": 3, "disagree": 0}}, "PBEsol against r²SCAN": {"on_each_member's_sign": {"agree": 3, "disagree": 0}, "on_each_pair's_order": {"agree": 3, "disagree": 0}, "mean_difference": 1.73, "mean_absolute_difference_as_percent_of_the_mean_size": 2.4, "mean_absolute_difference_in_changes_between_members_as_percent_of_their_mean_size": 5.0}, "HSE06 against r²SCAN": {"on_each_member's_sign": {"agree": 2, "disagree": 0}, "on_each_pair's_order": {"agree": 1, "disagree": 0}, "mean_difference": 2.4, "mean_absolute_difference_as_percent_of_the_mean_size": 3.6, "mean_absolute_difference_in_changes_between_members_as_percent_of_their_mean_size": 5.0}}}, {"quantity": "the guest's mean stiffness against being moved alone, as a change in per cent from that of the atom that it replaces", "methods_and_checks": ["Each value is from VASP's force constants in that method, our T-matrix for one defect, and phono3py's Boltzmann equation, with our own sum over the three lowest branches. HSE06 and PBEsol take part of their force constants from r²SCAN, so the three aren't independent. Scattering by free carriers is left out, and for dopants that give them the measured added resistivity is typically four times r²SCAN's. For other impurities r²SCAN's is typically off by a factor of 1.6, either way. Both missed our pass mark of 1.5."], "members": [{"member": "a charge of +1", "r²SCAN": -2.0, "HSE06": -10.0, "PBEsol": -4.0}, {"member": "a charge of 0", "note": "It's rough in r²SCAN and PBEsol, for a reason that its own record gives.", "r²SCAN": -7.0, "PBEsol": -9.0}, {"member": "a charge of −1", "r²SCAN": 33.0, "HSE06": 25.0, "PBEsol": 30.0}], "agreement": {"margin": 2.0, "all methods": {"on_each_member's_sign": {"agree": 2, "disagree": 0, "too_close_to_tell": 1}, "on_each_pair's_order": {"agree": 3, "disagree": 0}}, "PBEsol against r²SCAN": {"on_each_member's_sign": {"agree": 2, "disagree": 0, "too_close_to_tell": 1}, "on_each_pair's_order": {"agree": 3, "disagree": 0}, "mean_difference": -2.33, "mean_absolute_difference_as_percent_of_the_mean_size": 16.7, "mean_absolute_difference_in_changes_between_members_as_percent_of_their_mean_size": 2.5}, "HSE06 against r²SCAN": {"on_each_member's_sign": {"agree": 1, "disagree": 0, "too_close_to_tell": 1}, "on_each_pair's_order": {"agree": 1, "disagree": 0}, "mean_difference": -8.0, "mean_absolute_difference_as_percent_of_the_mean_size": 45.7, "mean_absolute_difference_in_changes_between_members_as_percent_of_their_mean_size": 0.0}}}]}